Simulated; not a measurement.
{"formula": "CsTh2(PO4)3", "space_group": "C2/c", "property": "Bader charges", "method": {"name": "r²SCAN, with Bader's analysis of the density", "program": "our DFT code", "known_error": "In our tests on over 100 crystals, our DFT code's and VASP's mean charges of an element differed by 0.01 e in the median, and by about 0.3 e at most, in perchlorates, where our DFT code's match a calculation with all the electrons."}, "notes": ["A Bader charge is not an oxidation state: in a salt it's usually smaller, and in an alloy it also counts how the atoms share the space.", "Our own script averages the atoms' charges, and gives any maximum of the density on a bond between two like atoms of a non-metal or metalloid to those atoms.", "The values leave out spin–orbit coupling.", "The remaining notes are on the crystal's structure and ground state.", "The gap in r²SCAN is typically 20 to 30% too narrow, by our tests."], "values": {"mean_charges_e": {"Cs": 0.9, "Th": 2.95, "P": 3.87, "O": -1.54}, "mean_basin_volumes_Å3": {"Cs": 31.9, "Th": 17.0, "P": 2.8, "O": 14.7}}, "structure": {"cell": {"a": 17.996, "b": 6.992, "c": 8.189, "beta": 103.22}, "sites": [["Cs", "4e", 0, 0.0879, 0.25], ["Th", "8f", 0.155, 0.4065, 0.0318], ["P", "4e", 0, 0.5889, 0.25], ["P", "8f", 0.1929, 0.0918, 0.6791], ["O", "8f", 0.0275, 0.2937, 0.9108], ["O", "8f", 0.0718, 0.4694, 0.2428], ["O", "8f", 0.1473, 0.0931, 0.1445], ["O", "8f", 0.156, 0.2563, 0.5681], ["O", "8f", 0.2044, 0.1521, 0.8671], ["O", "8f", 0.2229, 0.4466, 0.3304]], "relaxed_in": "r²SCAN", "starting_structure": "a calculated one from the Materials Project"}, "ground_state": {"method": "r²SCAN", "program": "our DFT code", "energy_above_hull_meV_per_atom": 0, "magnetic_order": "none"}, "run_times": {"this_property": ["Our DFT code, r²SCAN single point with Bader charges (36 atoms, 100 k-points): 51 s on 16 vCPUs (Intel Xeon)."]}}